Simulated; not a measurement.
{"material": "amorphous SiO₂/largely crystalline HfO₂ with an oxide layer of 50% Sn and 50% Zr", "family": "dipole layers between amorphous silica and largely crystalline hafnia", "design": {"dopant": "Zr", "codopant": "Sn", "share": 50}, "added_cations_1e14_per_cm2": {"Sn": 3.63, "Zr": 3.63}, "method": "Learned potentials made this structure. NEP89 quenched the two films, and PET-MAD relaxed them, and then, with every mass set to 25 u, melted the middle of the stack at 5000 K, held it at 3200 K for 4.5 ps, cooled it to 1400 K in 9 ps and then to 100 K, and relaxed it. r²SCAN at 500 eV (PAW, Γ point, dipole correction) then relaxed it for up to 12 steps, towards 0.12 eV/Å. Atoms tagged 0 stayed where the potentials put them, and those tagged 2 moved as one body. The undoped stacks' and crystalline oxides' values were calculated beforehand in the DFT code, with the same PAW files. A threshold shift is the vacuum step of a blank, which is the same stack with a layer of HfO₂, less this stack's.", "check_against_measurements": "This method missed its check: for six elements, differences between mean shifts were 0.32 V off, where 0.25 was allowed and predicting no change gives 0.44. That supports a large change's direction, and not its size. The other quantities are unchecked. No measured shift was compared for Sn. No measured shift was compared for Zr.", "limits": "There is no silicon channel, gate metal or fixed charge, and the layer was put at the interface by hand. The potentials have no explicit long-range electrostatics. PET-MAD's energies favour large dipoles more than r²SCAN's do, so it probably exaggerates differences between layers. The slab's free faces can set its gap. The melt's height is fixed by an assumed volume for each oxide, which the added thickness mostly repeats.", "note": "This is one small glass. Its step scatters from glass to glass by 0.6 to 1.2 V, depending on the layer, so only the mean of many is a prediction. A state's shares are as the DFT code divides it among the atoms, and another division would give other shares.", "zero_of_the_shifts": "The blank only adds HfO₂ to HfO₂, which should shift nothing, yet its vacuum step lies 0.26 ± 0.05 V from that of the stack with no layer, for an unknown cause. So the zero of these shifts is unsure by about that much, and those from the blank were mostly more negative than the measured ones. This layer's mean shift is negative from the blank and positive from the stack with no layer, so the calculation doesn't show which way it moves a threshold.", "threshold_shift_of_all_cells_V": {"mean": -0.092, "standard_error": 0.066, "cells": 121, "mean_from_the_stack_with_no_layer": 0.193}, "r2SCAN": {"vacuum_step_hafnia_less_silica_eV": -2.384, "slab_gap_eV": 2.899, "highest_filled_state_shares": {"O": 0.94, "Si": 0.05, "Hf": 0.0, "Zr": 0.01, "Sn": 0.0}, "lowest_empty_state_shares": {"O": 0.55, "Si": 0.05, "Hf": 0.03, "Zr": 0.04, "Sn": 0.33}, "threshold_shift_V": 1.617, "largest_force_left_eV_per_angstrom": 0.099, "dopants": {"Sn": {"effective_coordination_number": 4.72, "oxygen_bond_angstrom": 2.016, "share_of_its_oxygens_on_Si": 0.44, "share_of_its_oxygens_on_Hf": 0.39}, "Zr": {"effective_coordination_number": 4.7, "oxygen_bond_angstrom": 2.044, "share_of_its_oxygens_on_Si": 0.5, "share_of_its_oxygens_on_Hf": 0.28}}, "Si_O_Si_bridges": 38, "oxygens_on_one_Si": 21, "O_O_bonds": 0}, "structure_from_the_learned_potentials": {"cell_angstrom": [10.5, 10.5, 29.0], "elements": "O Si Si O O Si Si O O Si O O O O O O Si Si O O O O O Si O O O O O Si O O Si Si Si O O O O O Si O Si O O Si O Si O O O O O O Si Si Si O Si O Si O O O O O Si Si Si O O O O O Hf O O O O O Hf O Hf O Hf O O O O Hf O O O O O Hf O Hf Hf O Hf O O Hf Hf O O O O Hf O O Hf O O Hf Hf O Hf Hf O Hf Hf O O O Hf O O O O Hf O Hf O O Hf Hf O O O O O O O O O O O O Zr O O Sn O O O O O O O Zr Zr O Zr Sn Sn Sn", "tags": "100010010110110111110011000011111010011100101100100110011100101100100111222212212121221211222221122221211212112212211212111111212112211222111111111111111111111111111111", "positions_angstrom": [[1.845, 3.661, 10.558], [0.858, 0.258, 6.399], [0.683, 7.931, 6.052], [0.767, 7.976, 7.682], [10.148, 2.228, 12.762], [5.648, 7.048, 6.306], [1.409, 3.101, 6.464], [6.673, 10.27, 17.785], [6.904, 7.275, 5.254], [3.332, 0.421, 11.249], [3.21, 1.458, 12.499], [8.52, 2.298, 7.927], [5.621, 6.883, 15.17], [6.863, 0.641, 12.069], [2.857, 6.079, 7.771], [4.846, 10.336, 11.18], [2.323, 8.15, 17.646], [6.966, 3.311, 16.661], [9.454, 7.619, 11.062], [2.558, 9.555, 11.775], [10.346, 3.455, 6.206], [1.143, 9.414, 5.517], [1.187, 5.045, 12.764], [9.169, 9.214, 10.8], [4.306, 6.373, 5.65], [8.108, 4.556, 6.705], [7.948, 8.412, 7.338], [8.141, 2.042, 5.454], [7.633, 9.429, 10.524], [7.612, 2.544, 9.283], [9.991, 5.013, 10.742], [1.694, 6.21, 10.344], [4.375, 6.105, 14.441], [8.178, 8.204, 5.718], [6.375, 0.053, 10.429], [1.36, 10.481, 7.922], [1.685, 6.778, 5.524], [2.898, 1.271, 9.931], [5.866, 9.622, 9.121], [0.466, 7.486, 14.443], [8.206, 0.493, 6.007], [6.148, 6.028, 7.454], [9.764, 1.581, 11.32], [6.993, 0.261, 7.102], [0.872, 8.769, 17.325], [3.049, 1.018, 14.05], [1.627, 2.932, 8.052], [8.802, 3.104, 6.53], [10.04, 9.495, 9.474], [5.395, 8.51, 7.035], [6.852, 3.969, 8.956], [8.563, 2.414, 10.61], [2.235, 8.467, 9.418], [9.749, 0.4, 6.522], [2.838, 5.842, 6.177], [1.703, 2.361, 9.599], [8.858, 6.154, 10.533], [7.622, 5.84, 11.519], [6.639, 9.308, 7.771], [1.596, 1.596, 5.831], [1.058, 4.941, 11.153], [2.412, 4.269, 5.892], [3.166, 6.987, 13.668], [6.478, 1.464, 9.604], [9.667, 7.594, 5.528], [8.064, 9.692, 5.012], [2.711, 6.877, 9.242], [0.899, 9.18, 8.773], [7.376, 5.182, 8.023], [8.37, 6.088, 8.978], [0.388, 1.61, 10.148], [4.076, 6.93, 10.164], [4.561, 6.582, 22.176], [4.231, 8.332, 23.987], [3.082, 10.082, 23.561], [7.04, 4.832, 23.941], [9.131, 2.776, 18.836], [9.484, 8.335, 23.984], [7.082, 10.086, 21.981], [2.769, 8.448, 19.262], [0.419, 1.333, 22.454], [2.043, 6.542, 17.854], [5.675, 4.832, 22.462], [8.469, 8.456, 16.427], [3.085, 3.082, 23.559], [1.788, 4.838, 23.937], [2.77, 2.411, 14.884], [7.088, 6.576, 21.979], [6.028, 4.759, 20.376], [6.618, 9.81, 19.763], [4.558, 3.082, 22.168], [4.557, 10.085, 22.176], [9.81, 6.586, 22.171], [1.786, 1.333, 23.927], [9.483, 4.838, 23.987], [2.589, 10.428, 19.921], [3.472, 1.761, 20.248], [8.338, 6.583, 23.564], [5.673, 1.335, 22.466], [9.481, 1.328, 23.983], [8.337, 3.084, 23.569], [9.274, 10.367, 18.291], [1.833, 3.086, 21.975], [9.967, 4.579, 18.006], [2.248, 3.427, 19.834], [7.089, 3.083, 21.983], [6.328, 1.386, 20.26], [9.809, 3.087, 22.179], [10.081, 1.507, 16.356], [0.183, 1.392, 18.336], [9.803, 10.083, 22.166], [7.042, 8.332, 23.933], [0.038, 1.238, 14.443], [1.833, 10.08, 21.974], [1.837, 6.582, 21.974], [7.527, 3.37, 19.955], [6.945, 6.531, 19.831], [4.228, 1.337, 23.987], [8.247, 0.167, 16.482], [3.085, 6.582, 23.562], [8.437, 5.118, 19.62], [4.868, 1.804, 18.793], [2.002, 6.53, 19.893], [3.24, 5.055, 20.198], [7.731, 8.497, 13.24], [0.806, 1.287, 20.327], [0.424, 4.837, 22.46], [6.588, 9.959, 15.305], [1.79, 8.335, 23.931], [8.098, 4.481, 16.799], [0.385, 8.047, 20.2], [8.336, 10.082, 23.563], [7.039, 1.337, 23.942], [9.803, 8.339, 18.518], [8.041, 8.35, 19.61], [4.23, 4.828, 23.982], [0.423, 8.336, 22.456], [5.671, 8.334, 22.463], [8.236, 6.351, 14.624], [3.655, 3.379, 18.189], [0.642, 4.941, 20.055], [3.316, 5.196, 15.363], [9.388, 6.535, 17.729], [1.66, 0.225, 14.289], [0.325, 4.779, 16.041], [4.565, 10.298, 18.976], [5.168, 5.351, 13.248], [9.266, 10.266, 14.645], [1.981, 0.512, 18.192], [6.315, 6.659, 17.978], [1.28, 5.714, 14.645], [4.578, 1.448, 16.786], [1.064, 3.251, 18.174], [7.535, 6.498, 16.499], [4.317, 0.064, 14.441], [5.704, 3.947, 15.88], [6.477, 3.015, 18.222], [7.494, 1.958, 16.024], [3.525, 8.623, 16.686], [5.656, 8.208, 20.395], [5.406, 8.111, 12.562], [6.766, 6.577, 13.098], [4.948, 10.02, 16.534], [9.655, 10.463, 11.75], [6.128, 9.916, 13.309], [3.839, 3.374, 16.221], [3.578, 7.859, 11.845], [9.208, 8.239, 14.537]]}, "structure_after_r2SCAN": {"cell_angstrom": [10.5, 10.5, 29.0], "elements": "O Si Si O O Si Si O O Si O O O O O O Si Si O O O O O Si O O O O O Si O O Si Si Si O O O O O Si O Si O O Si O Si O O O O O O Si Si Si O Si O Si O O O O O Si Si Si O O O O O Hf O O O O O Hf O Hf O Hf O O O O Hf O O O O O Hf O Hf Hf O Hf O O Hf Hf O O O O Hf O O Hf O O Hf Hf O Hf Hf O Hf Hf O O O Hf O O O O Hf O Hf O O Hf Hf O O O O O O O O O O O O Zr O O Sn O O O O O O O Zr Zr O Zr Sn Sn Sn", "tags": "100010010110110111110011000011111010011100101100100110011100101100100111222212212121221211222221122221211212112212211212111111212112211222111111111111111111111111111111", "positions_angstrom": [[1.75, 3.667, 10.59], [0.858, 0.258, 6.399], [0.683, 7.931, 6.052], [0.767, 7.976, 7.682], [10.15, 2.329, 12.659], [5.648, 7.048, 6.306], [1.409, 3.101, 6.464], [6.578, 10.636, 17.666], [6.904, 7.275, 5.254], [3.331, 0.567, 11.195], [3.196, 1.645, 12.407], [8.52, 2.298, 7.927], [5.566, 7.153, 15.084], [6.871, 0.742, 11.982], [2.857, 6.079, 7.771], [4.832, 10.465, 11.144], [2.226, 8.451, 17.478], [6.866, 3.615, 16.517], [9.396, 7.643, 11.076], [2.526, 9.729, 11.723], [10.346, 3.455, 6.206], [1.143, 9.414, 5.517], [1.187, 5.2, 12.713], [9.16, 9.243, 10.791], [4.306, 6.373, 5.65], [8.108, 4.556, 6.705], [7.948, 8.412, 7.338], [8.141, 2.042, 5.454], [7.649, 9.52, 10.457], [7.6, 2.549, 9.257], [9.882, 5.016, 10.82], [1.517, 6.173, 10.162], [4.313, 6.365, 14.37], [8.178, 8.204, 5.718], [6.365, 0.104, 10.368], [1.36, 10.481, 7.922], [1.685, 6.778, 5.524], [2.933, 1.376, 9.859], [5.838, 9.612, 9.118], [0.403, 7.749, 14.26], [8.206, 0.493, 6.007], [6.148, 6.028, 7.454], [9.765, 1.589, 11.267], [6.993, 0.261, 7.102], [0.767, 9.051, 17.147], [2.999, 1.238, 13.956], [1.627, 2.932, 8.052], [8.802, 3.104, 6.53], [10.041, 9.484, 9.472], [5.395, 8.51, 7.035], [6.852, 3.969, 8.956], [8.555, 2.399, 10.566], [2.224, 8.469, 9.452], [9.749, 0.4, 6.522], [2.838, 5.842, 6.177], [1.681, 2.397, 9.586], [8.8, 6.184, 10.527], [7.513, 5.914, 11.456], [6.639, 9.308, 7.771], [1.596, 1.596, 5.831], [0.974, 4.978, 11.119], [2.412, 4.269, 5.892], [3.108, 7.24, 13.598], [6.438, 1.494, 9.528], [9.667, 7.594, 5.528], [8.064, 9.692, 5.012], [2.648, 6.855, 9.221], [0.899, 9.18, 8.773], [7.376, 5.182, 8.023], [8.374, 6.096, 8.959], [0.402, 1.57, 10.113], [3.967, 6.873, 10.213], [4.437, 6.933, 22.016], [4.107, 8.682, 23.827], [2.959, 10.433, 23.401], [6.916, 5.183, 23.781], [9.012, 3.105, 18.71], [9.36, 8.686, 23.824], [6.959, 10.436, 21.822], [2.659, 8.768, 19.091], [0.295, 1.683, 22.295], [1.961, 6.842, 17.693], [5.552, 5.182, 22.303], [8.386, 8.738, 16.319], [2.962, 3.432, 23.399], [1.664, 5.188, 23.777], [2.684, 2.648, 14.756], [6.965, 6.927, 21.82], [5.903, 5.106, 20.214], [6.52, 10.142, 19.623], [4.435, 3.433, 22.008], [4.433, 10.436, 22.017], [9.686, 6.936, 22.012], [1.662, 1.683, 23.767], [9.359, 5.188, 23.828], [2.463, 10.749, 19.762], [3.349, 2.078, 20.102], [8.215, 6.933, 23.404], [5.55, 1.685, 22.306], [9.357, 1.679, 23.823], [8.213, 3.434, 23.41], [9.17, 10.683, 18.148], [1.709, 3.437, 21.815], [9.863, 4.903, 17.886], [2.144, 3.752, 19.68], [6.965, 3.434, 21.823], [6.205, 1.731, 20.124], [9.685, 3.437, 22.019], [9.984, 1.828, 16.231], [0.056, 1.722, 18.206], [9.679, 10.433, 22.006], [6.918, 8.683, 23.773], [0.042, 1.456, 14.375], [1.709, 10.43, 21.814], [1.714, 6.933, 21.815], [7.396, 3.712, 19.802], [6.834, 6.871, 19.679], [4.104, 1.688, 23.827], [8.153, 0.48, 16.338], [2.961, 6.932, 23.402], [8.317, 5.449, 19.492], [4.759, 2.112, 18.653], [1.905, 6.86, 19.734], [3.125, 5.383, 20.061], [7.67, 8.696, 13.152], [0.682, 1.624, 20.183], [0.3, 5.187, 22.3], [6.53, 10.213, 15.21], [1.666, 8.685, 23.772], [7.979, 4.797, 16.68], [0.284, 8.413, 20.05], [8.213, 10.432, 23.403], [6.916, 1.687, 23.782], [9.7, 8.668, 18.364], [7.937, 8.683, 19.467], [4.106, 5.179, 23.822], [0.299, 8.687, 22.296], [5.548, 8.684, 22.303], [8.188, 6.598, 14.534], [3.547, 3.687, 18.047], [0.534, 5.289, 19.889], [3.24, 5.463, 15.284], [9.278, 6.849, 17.625], [1.643, 0.409, 14.227], [0.22, 5.106, 15.932], [4.45, 10.614, 18.833], [5.089, 5.579, 13.191], [9.242, 10.509, 14.568], [1.845, 0.815, 18.042], [6.205, 7.008, 17.832], [1.222, 5.99, 14.538], [4.479, 1.743, 16.653], [0.955, 3.564, 18.035], [7.432, 6.805, 16.369], [4.279, 0.324, 14.365], [5.597, 4.22, 15.724], [6.362, 3.326, 18.071], [7.407, 2.266, 15.885], [3.439, 8.913, 16.532], [5.544, 8.546, 20.238], [5.357, 8.276, 12.446], [6.712, 6.749, 13.003], [4.869, 10.304, 16.414], [9.661, 10.486, 11.742], [6.069, 10.086, 13.218], [3.743, 3.643, 16.082], [3.524, 8.03, 11.748], [9.154, 8.489, 14.435]]}, "run_times": ["melt and quench of 2 cells with the learned potential PET-MAD, 64 runs (168 atoms): 2,034 to 7,077 s each on 4 vCPUs (AMD EPYC, Intel Xeon).", "r²SCAN relaxation, 127 runs (168 atoms): 129 to 1,223 s each on 16 vCPUs (AMD EPYC, Intel Xeon).", "HSE06 single point, 4 runs (168 atoms): 592 to 696 s each on 16 vCPUs (AMD EPYC, Intel Xeon)."]}